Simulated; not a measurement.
{"formula": "BaMn2Sn2", "space_group": "I4/mmm", "property": "magnetic moments under pressure", "method": {"name": "r²SCAN, from cells of slightly less and more volume with the shape and atoms relaxed, at 0 K", "program": "dft", "known_error": "In our tests of r²SCAN on three strongly magnetic metals, the net moment's fall with pressure was within 12% of the measured one in two of them, but three times too small in YFe₂, and in 29 crystals whose d ln m/d ln V was 1 or more, another meta-GGA found no magnetic order in half, and typically differed by a factor of two in the rest."}, "notes": ["r²SCAN can give V, Cr or Mn moments that are too large, or that the real metal lacks, and may then make it far too soft. In one test, on ten metals in which a third or more of the atoms were of those elements and had at least 1 μB, three bulk moduli were 24 to 43% below the measured ones, and the rest within 18%.", "The values leave out spin–orbit coupling.", "The remaining notes are on the crystal's structure and ground state.", "r²SCAN can give a metal moments that are too large, or that the real one lacks, and can choose the wrong order.", "r²SCAN's large moments on Mn made several metals' volumes over 5% too large in our tests."], "structure": {"cell": {"a": 4.752, "c": 11.771}, "sites": [["Ba", "2a", 0, 0, 0], ["Mn", "4d", 0, 0.5, 0.25], ["Sn", "4e", 0, 0, 0.3735]], "relaxed_in": "r²SCAN", "starting_structure": "a calculated one from the Materials Project"}, "values": {"log_moment_slope_with_log_volume": 0.31, "hydrostatic_bulk_modulus_GPa": 48.9}, "ground_state": {"method": "r²SCAN", "program": "dft", "energy_above_hull_meV_per_atom": 0, "magnetic_order": "antiferromagnetic"}, "notes_on_the_results": {"notes": ["With 2% less and more volume (steps of 0.02 in ln V), and the shape and atoms relaxed, in the same magnetic order, the pressure changes by +1.02 and −0.94 GPa, which is a bulk modulus of 48.9 GPa. Each 1% of volume changes a by 0.33% and c by 0.34%.", "The integral of the spin density's size, which is 1.86 μB per atom, changes by −0.62% when squeezed and by +0.60% when stretched, so d ln m/d ln V is 0.31."]}, "run_times": {"this_property": ["r²SCAN relaxation in a fixed cell, 5 runs (5 atoms, 864 k-points, spin-polarised, 2 steps): 15 to 19 s each on 16 vCPUs (AMD EPYC), summing to 83 s."]}}